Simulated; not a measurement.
{"formula": "Sc6SnAs3P2", "space_group": "C2/m", "property": "electric field gradients and quadrupole couplings", "method": {"name": "r²SCAN", "program": "dft", "known_error": "In our tests on 74 crystals, 83 quadrupole couplings of various elements lay typically 10% from the measured ones, and within 25% four times in five, though small ones can be far off."}, "notes": ["The gradients are for atoms at rest. Vzz is the tensor's principal value of largest size. A coupling is the size of eQVzz/h, for the isotope's tabulated quadrupole moment Q (Stone, IAEA, INDC(NDS)-0833, 2021). A site's number counts its element's sites in the structure's order.", "Spin–orbit coupling is left out, which can move the gradients at and beside Sn. In our tests it moved some heavy elements' by next to nothing, and Bi's in Bi₂Se₃ by over half."], "caution": "Some of these results are doubtful; see the notes after them.", "values": {"sites": {"Sc1": {"Vzz_1e21_V_per_m2": -0.31, "asymmetry": 0.32, "isotope": "45Sc", "quadrupole_coupling_size_MHz": 1.62, "highest_NQR_line_MHz": 0.345}, "Sc2": {"Vzz_1e21_V_per_m2": -0.71, "asymmetry": 0.21, "isotope": "45Sc", "quadrupole_coupling_size_MHz": 3.75, "highest_NQR_line_MHz": 0.8}, "Sc3": {"Vzz_1e21_V_per_m2": 0.68, "asymmetry": 0.22, "isotope": "45Sc", "quadrupole_coupling_size_MHz": 3.6, "highest_NQR_line_MHz": 0.768}, "Sn": {"Vzz_1e21_V_per_m2": -14.3, "asymmetry": 0.91}, "As1": {"Vzz_1e21_V_per_m2": 3.68, "asymmetry": 0.37, "Vzz_axis": "towards a neighbouring Sc", "isotope": "75As", "quadrupole_coupling_size_MHz": 27.7, "highest_NQR_line_MHz": 14.1}, "As2": {"Vzz_1e21_V_per_m2": -1.93, "asymmetry": 0.81, "Vzz_axis": "at 35° to its shortest bond (to Sc)", "isotope": "75As", "quadrupole_coupling_size_MHz": 14.5, "highest_NQR_line_MHz": 8.02}, "P": {"Vzz_1e21_V_per_m2": -0.19, "asymmetry": 0.88}}}, "structure": {"cell": {"a": 16.845, "b": 3.84, "c": 7.858, "beta": 102.16}, "sites": [["Sc", "4i", 0.1699, 0, 0.5812], ["Sc", "4i", 0.1754, 0, 0.0985], ["Sc", "4i", 0.4946, 0, 0.728], ["Sn", "2a", 0, 0, 0], ["As", "2c", 0, 0, 0.5], ["As", "4i", 0.337, 0, 0.1657], ["P", "4i", 0.3311, 0, 0.6617]], "relaxed_in": "r²SCAN", "starting_structure": "a calculated one from the Alexandria database"}, "ground_state": {"method": "r²SCAN", "program": "dft", "energy_above_hull_meV_per_atom": 77, "magnetic_order": "none"}, "notes_on_the_results": {"notes": ["By Löwdin's projections, As1's p orbital along the axis of Vzz holds 1.38 electrons, and the two across it 1.37 each on average; As2's p orbital along the axis of Vzz holds 1.39 electrons, and the two across it 1.37 each on average. These counts move charge from anions to cations, so they compare only between sites with like neighbours, and to about 0.03 electron. In our tests an imbalance of under 0.2 electron followed the gradient poorly.", "At Sc1, Sc2, Sc3, Sn and P, a coarser mesh of k-points may change the gradient by up to a quarter, or by 0.04 × 10²¹ V/m² where it is small.", "Where the asymmetry is near 1, Vzz's sign and axis say little."]}, "run_times": {"this_property": ["r²SCAN single point with electric field gradients, 2 runs (12 atoms): 14 s (392 k-points) and 17 s (864 k-points) on 16 vCPUs (AMD EPYC).", "r²SCAN single point (12 atoms, 392 k-points): 16 s on 16 vCPUs (AMD EPYC).", "Together these used 13 vCPU-minutes."]}}